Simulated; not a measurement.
{"formula": "Ca2MnIr4Ga3", "space_group": "P-4m2", "property": "orbital make-up of the electronic states", "method": {"name": "r²SCAN, with Löwdin's projections of the states", "program": "our DFT code", "known_error": "In our tests on 61 crystals, our DFT code and VASP agreed within 0.05 eV on a centre and 1 point on a share nine times in ten, but another choice of orbitals often changes a share by 10 to 60% of itself, and typically moves a centre by 0.1 eV, or by 0.3 for an early metal's d and 0.7 for a metal's p."}, "notes": ["Our DFT code projects the states on free atoms' orbitals, made orthogonal by Löwdin's method, and our own script averages over energy, so counts and shares are approximate.", "A shell's centre is the mean energy of the middle 80% of its filled states, over all its element's atoms, and its marks are the means around their 10% and 90% points. Its count includes its share of the bonds, so a formally empty shell has one too.", "Energies are from the Fermi level, and states are counted down to −12 eV, or −17 for Ga 4s and Ga 4p. A shell may have gaps between its marks, so its centre is a mean and needn't be a level. Weight in a distant band can pull a mark far out, and the centre too.", "Densities of states are of both spins, and are converged to about 5%, except beside narrow peaks and in dips. Those at the Fermi level are averaged over about 0.1 eV, so beside a steep edge they take in its tail.", "The rest of the states lies in shells that aren't named, such as most elements' outer s, or in no orbital, as between the atoms. Most metals' empty p shells aren't projected on, so their neighbours' counts and shares take in part of that weight.", "The empty d shell of Ca is projected on for the shares, and not for the counts.", "The d shell of Ca is wide enough to take in part of the neighbours' states, so its weight at the Fermi level can be too high.", "These states are calculated without spin–orbit coupling, which would split Ir 5d.", "The remaining notes are on the crystal's structure and ground state.", "r²SCAN can give a metal moments that are too large, or that the real one lacks, and can choose the wrong order."], "structure": {"cell": {"a": 4.204, "c": 10.254}, "sites": [["Ca", "2g", 0, 0.5, 0.2591], ["Mn", "1a", 0, 0, 0], ["Ir", "1c", 0.5, 0.5, 0.5], ["Ir", "1d", 0, 0, 0.5], ["Ir", "2g", 0, 0.5, 0.8685], ["Ga", "1b", 0.5, 0.5, 0], ["Ga", "2g", 0, 0.5, 0.6283]], "relaxed_in": "r²SCAN", "starting_structure": "a calculated one from the Alexandria database"}, "values": {"filled_shells": {"Mn 3d": {"electrons_per_atom": 5.5, "centre_eV": -2.7, "lower_mark_eV": -4.1, "upper_mark_eV": -0.9}, "Ir 5d": {"electrons_per_atom": 8.3, "centre_eV": -2.3, "lower_mark_eV": -4.2, "upper_mark_eV": -0.8}, "Ga 4s": {"electrons_per_atom": 1.3, "centre_eV": -6.95, "lower_mark_eV": -8.5, "upper_mark_eV": -2.5}, "Ga 4p": {"electrons_per_atom": 2.4, "centre_eV": -3.26, "lower_mark_eV": -5.3, "upper_mark_eV": -0.8}}, "states_at_the_fermi_level_per_eV_per_atom": 0.33, "mean_states_per_eV_per_atom_in_ranges_from_the_fermi_level": {"−1.5 to 0 eV": 0.87, "−0.3 to 0 eV": 0.47, "0 to 0.3 eV": 0.28, "0 to 1.5 eV": 0.36}, "shares_at_the_fermi_level_percent": {"Ir 5d": 50, "Ga 4p": 22, "Ca 3d": 7, "Mn 3d": 6, "Ga 4s": 4, "the rest": 12}, "states_at_the_fermi_level_per_eV_per_atom_of_its_element": {"Ca 3d": 0.12, "Mn 3d": 0.21, "Ir 5d": 0.41, "Ga 4s": 0.042, "Ga 4p": 0.23}}, "ground_state": {"method": "r²SCAN", "program": "our DFT code", "energy_above_hull_meV_per_atom": 27, "magnetic_order": "antiferromagnetic"}, "notes_on_the_results": {"notes": ["Within 1.5 eV of the Fermi level the density of states, per eV and atom and averaged over about 0.1 eV, is highest (1.39) at the lower end of that range. Within 1.5 eV of the Fermi level it is lowest (0.22) at +0.35 eV."]}, "run_times": {"this_property": ["Our DFT code, r²SCAN single point with density of states, 2 runs (20 atoms, 144 k-points, 847-point k-mesh for the density of states, spin-polarised): 2.9 to 5.7 min each on 16 vCPUs (Intel Xeon).", "Of these, the runs added for the analysis of the shells (methods run: r²SCAN) used 91 vCPU-minutes.", "Of these, the runs added for the analysis of the Fermi level (methods run: r²SCAN) used 47 vCPU-minutes.", "A calculation may also rest on runs that weren't added for it."]}}